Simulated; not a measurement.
{"formula": "Ba2InRuO6", "space_group": "Fm-3m", "property": "magnetic ground state among collinear orders", "method": {"name": "r²SCAN", "program": "dft", "known_error": "On insulators without a U in our tests, it told rightly whether a magnet has a net moment or is an antiferromagnet in 124 of 135, missed measured ordered moments by 0.4 μB on average, and gave an order to 9 of 22 that really have none. Its competing phases and elements may have used one too. Put on one zero, their energies agreed within 0.13 meV per atom in nine of ten, but about one magnetic run in fifty ended in another state."}, "notes": ["The moments are spins alone, and a site's is that within a sphere whose radius is about 0.4 of its atom's shortest bond. That holds only a third to three quarters of a 4d or 5d ion's spin."], "caution": "Some of these results are doubtful; see the notes after them.", "values": {"magnetic_order": "antiferromagnetic", "kind_of_order_is_decided_in_this_method": true, "net_moment_μB_per_formula_unit": 0.0, "site_moments_μB": {"Ru": [1.56, -1.56], "O": [0.12, -0.12]}, "list_of_orders": [{"order": "the ground state's order (spins opposed in 2/3 of the Ru–Ru pairs at 5.81 Å)", "energy_meV_per_magnetic_atom": -28}, {"order": "spins opposed in half of the Ru–Ru pairs at 5.81 Å", "energy_meV_per_magnetic_atom": -22}, {"order": "parallel spins", "energy_meV_per_magnetic_atom": 0}, {"order": "no moments", "energy_meV_per_magnetic_atom": 1013}]}, "structure": {"cell": {"a": 8.216}, "sites": [["Ba", "8c", 0.25, 0.25, 0.25], ["In", "4a", 0, 0, 0], ["Ru", "4b", 0.5, 0.5, 0.5], ["O", "24e", 0.2614, 0, 0]], "relaxed_in": "r²SCAN", "starting_structure": "a calculated one from the Alexandria database"}, "ground_state": {"method": "r²SCAN", "program": "dft", "energy_above_hull_meV_per_atom": 0}, "notes_on_the_results": {"notes": ["By their coarse meshes of k-points, the list's energies can be several meV off.", "Spins are opposed in 2/3 of the Ru–Ru pairs at 5.81 Å and in none at 8.22 Å. The spins form alternating (100) layers, 4.1 Å apart.", "This is the lowest state found from four collinear starts. The list's distances and energies, per Ru, are from rougher runs with fewer k-points, on the structure relaxed from parallel spins. With the full k-points, and relaxed only where that promised a gain, this state lies 28 meV per Ru below parallel spins. Relaxing this order promised next to no gain, so its structure is the one to which the parallel start relaxed. In the list, the state at +1013 is a metal.", "Without a U, the gap in r²SCAN of a compound with moments on an open d shell can be several times too narrow.", "The ground state leaves out spin–orbit coupling, which is strong on Ru, and can change or remove the moments, and with them the order and any gap."]}}